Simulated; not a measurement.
{"series": "La on In's site in In2O3, at each charge, as a scatterer of heat", "what_changes": "the charge", "about": "These values are gathered from the members' own records, and the series may have further members that aren't given here. A pair of members is compared in the methods that have both. The methods disagree on it if two put it in opposite orders, each by more than any stated margin, and it's otherwise too close to tell if one is within that margin. Signs are counted likewise. A percentage is null where the mean size is within the margin. Agreement between methods doesn't show that they're right.", "quantities": [{"quantity": "the thermal resistivity that 1e20 defects per cm³ add at 300 K, in m K/kW", "methods_and_checks": ["Each value is from VASP's force constants in that method, our T-matrix for one defect, and phono3py's Boltzmann equation, with our own sum over the three lowest branches. HSE06 and PBEsol take part of their force constants from r²SCAN, so the three aren't independent. Scattering by free carriers is left out, and for dopants that give them the measured added resistivity is typically four times r²SCAN's. For other impurities r²SCAN's is typically off by a factor of 1.6, either way. Both missed our pass mark of 1.5. Defects nearly always lower the conductivity, so the tally of signs says little here."], "members": [{"member": "a charge of +2", "note": "It's rough in r²SCAN and PBEsol, for a reason that its own record gives. It's at 24d (0.2838, 0, 0.25).", "r²SCAN": 69.2, "HSE06": 45.4, "PBEsol": 65.6}, {"member": "a charge of 0", "note": "It's at 24d (0.2838, 0, 0.25).", "r²SCAN": 11.6, "HSE06": 9.68, "PBEsol": 11.0}], "agreement": {"all methods": {"on_each_member's_sign": {"agree": 2, "disagree": 0}, "on_each_pair's_order": {"agree": 1, "disagree": 0}}, "HSE06 against r²SCAN": {"on_each_member's_sign": {"agree": 2, "disagree": 0}, "on_each_pair's_order": {"agree": 1, "disagree": 0}, "mean_difference": -12.9, "mean_absolute_difference_as_percent_of_the_mean_size": 31.8, "mean_absolute_difference_in_changes_between_members_as_percent_of_their_mean_size": 38.0}, "PBEsol against r²SCAN": {"on_each_member's_sign": {"agree": 2, "disagree": 0}, "on_each_pair's_order": {"agree": 1, "disagree": 0}, "mean_difference": -2.1, "mean_absolute_difference_as_percent_of_the_mean_size": 5.2, "mean_absolute_difference_in_changes_between_members_as_percent_of_their_mean_size": 5.2}}}, {"quantity": "the fall in the conductivity, as a mean over directions, at 300 K with 1e20 defects per cm³, in per cent", "methods_and_checks": ["Each value is from VASP's force constants in that method, our T-matrix for one defect, and phono3py's Boltzmann equation, with our own sum over the three lowest branches. HSE06 and PBEsol take part of their force constants from r²SCAN, so the three aren't independent. Scattering by free carriers is left out, and for dopants that give them the measured added resistivity is typically four times r²SCAN's. For other impurities r²SCAN's is typically off by a factor of 1.6, either way. Both missed our pass mark of 1.5. Defects nearly always lower the conductivity, so the tally of signs says little here."], "members": [{"member": "a charge of +2", "note": "It's rough in r²SCAN and PBEsol, for a reason that its own record gives. It's at 24d (0.2838, 0, 0.25).", "r²SCAN": 47.1, "HSE06": 35.8, "PBEsol": 44.5}, {"member": "a charge of 0", "note": "It's at 24d (0.2838, 0, 0.25).", "r²SCAN": 13.0, "HSE06": 10.6, "PBEsol": 11.8}], "agreement": {"margin": 1.0, "all methods": {"on_each_member's_sign": {"agree": 2, "disagree": 0}, "on_each_pair's_order": {"agree": 1, "disagree": 0}}, "HSE06 against r²SCAN": {"on_each_member's_sign": {"agree": 2, "disagree": 0}, "on_each_pair's_order": {"agree": 1, "disagree": 0}, "mean_difference": -6.85, "mean_absolute_difference_as_percent_of_the_mean_size": 22.8, "mean_absolute_difference_in_changes_between_members_as_percent_of_their_mean_size": 26.1}, "PBEsol against r²SCAN": {"on_each_member's_sign": {"agree": 2, "disagree": 0}, "on_each_pair's_order": {"agree": 1, "disagree": 0}, "mean_difference": -1.9, "mean_absolute_difference_as_percent_of_the_mean_size": 6.3, "mean_absolute_difference_in_changes_between_members_as_percent_of_their_mean_size": 4.1}}}, {"quantity": "the guest's mean stiffness against being moved alone, as a change in per cent from that of the atom that it replaces", "methods_and_checks": ["Each value is from VASP's force constants in that method, our T-matrix for one defect, and phono3py's Boltzmann equation, with our own sum over the three lowest branches. HSE06 and PBEsol take part of their force constants from r²SCAN, so the three aren't independent. Scattering by free carriers is left out, and for dopants that give them the measured added resistivity is typically four times r²SCAN's. For other impurities r²SCAN's is typically off by a factor of 1.6, either way. Both missed our pass mark of 1.5."], "members": [{"member": "a charge of +2", "note": "It's rough in r²SCAN and PBEsol, for a reason that its own record gives. It's at 24d (0.2838, 0, 0.25).", "r²SCAN": 11.0, "HSE06": 14.0, "PBEsol": 12.0}, {"member": "a charge of 0", "note": "It's at 24d (0.2838, 0, 0.25).", "r²SCAN": -3.0, "HSE06": -1.0, "PBEsol": -2.0}], "agreement": {"margin": 2.0, "all methods": {"on_each_member's_sign": {"agree": 1, "disagree": 0, "too_close_to_tell": 1}, "on_each_pair's_order": {"agree": 1, "disagree": 0}}, "HSE06 against r²SCAN": {"on_each_member's_sign": {"agree": 1, "disagree": 0, "too_close_to_tell": 1}, "on_each_pair's_order": {"agree": 1, "disagree": 0}, "mean_difference": 2.5, "mean_absolute_difference_as_percent_of_the_mean_size": 35.7, "mean_absolute_difference_in_changes_between_members_as_percent_of_their_mean_size": 7.1}, "PBEsol against r²SCAN": {"on_each_member's_sign": {"agree": 1, "disagree": 0, "too_close_to_tell": 1}, "on_each_pair's_order": {"agree": 1, "disagree": 0}, "mean_difference": 1.0, "mean_absolute_difference_as_percent_of_the_mean_size": 14.3, "mean_absolute_difference_in_changes_between_members_as_percent_of_their_mean_size": 0.0}}}]}